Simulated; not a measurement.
{"formula": "Ge3N4", "space_group": "Fd-3m", "property": "the elastic constants, and the bulk, shear and Young's moduli", "method": {"name": "small strains, starting from the crystal as relaxed in optB86b-vdW", "program": "VASP 6.6.1", "run_in": "optB86b-vdW", "as_run": ["VASP strained the relaxed crystal, in optB86b-vdW."], "in_general": "The cell is strained slightly along each independent direction, its atoms are relaxed, and the elastic constants are read from the stresses, in the ground state's own method and magnetic order. The moduli are Hill's means for a dense polycrystal at 0 K. They say how a perfect crystal gives at first, and nothing of when it yields or breaks. Our DFT code, VASP or ABINIT gives the forces and stresses, and our own scripts fit the constants to them. Outside our DFT code they also relax the atoms, and they correct VASP's stress for its cutoff."}, "notes": ["VASP strained the relaxed crystal, in optB86b-vdW."], "structure": {"origin_choice": 2, "cell": {"a": 8.27}, "sites": [["Ge", "8a", 0.125, 0.125, 0.125], ["Ge", "16d", 0.5, 0.5, 0.5], ["N", "32e", 0.2582, 0.2582, 0.2582]], "relaxed_in": "optB86b-vdW", "starting_structure": "a calculated one from the Materials Project"}, "values": {"bulk_modulus_in_GPa": 222, "shear_modulus_in_GPa": 163, "Young's_modulus_in_GPa": 393}, "notes_on_the_results": {"notes": ["Elastic constants in GPa (atoms relaxed under strains of about 1%): C₁₁ = 362, C₁₂ = 152, C₄₄ = 219.", "A polycrystal, by Hill's mean: bulk modulus 222 GPa, shear modulus 163 GPa, Young's modulus 393 GPa, Poisson's ratio 0.21."]}, "run_times": {"this_calculation": ["The learned potential PET-OMat, finite-difference Hessian to precondition DFT's relaxation, 2 runs (14 atoms): 9 to 10 s each on 4 vCPUs (AMD EPYC).", "VASP, optB86b-vdW relaxation in a fixed cell for the elastic constants, 2 runs (14 atoms, 5×5×5 k-mesh): 2.6 min (2 steps) and 3.2 min (3 steps) on 16 vCPUs (AMD EPYC).", "Together these used 93 vCPU-minutes."]}}